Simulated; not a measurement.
{"formula": "Mg2PdSi2", "space_group": "P4/mbm", "property": "orbital make-up of the electronic states", "method": {"name": "r²SCAN, with Löwdin's projections of the states", "program": "our DFT code", "known_error": "In our tests on 61 crystals, our DFT code and VASP agreed within 0.05 eV on a centre and 1 point on a share nine times in ten, but another choice of orbitals often changes a share by 10 to 60% of itself, and typically moves a centre by 0.1 eV, or by 0.3 for an early metal's d and 0.7 for a metal's p."}, "notes": ["Our DFT code projects the states on free atoms' orbitals, made orthogonal by Löwdin's method, and our own script averages over energy, so counts and shares are approximate.", "A shell's centre is the mean energy of the middle 80% of its filled states, over all its element's atoms, and its marks are the means around their 10% and 90% points. Its count includes its share of the bonds, so a formally empty shell has one too.", "Energies are from the Fermi level, and states are counted down to −12 eV, or −17 for Si 3p. A shell may have gaps between its marks, so its centre is a mean and needn't be a level. Weight in a distant band can pull a mark far out, and the centre too.", "Densities of states are of both spins, and are converged to about 5%, except beside narrow peaks and in dips. Those at the Fermi level are averaged over about 0.1 eV, so beside a steep edge they take in its tail."], "caution": "Some of these results are doubtful; see the notes after them.", "structure": {"cell": {"a": 6.299, "c": 4.217}, "sites": [["Mg", "4g", 0.1746, 0.6746, 0], ["Pd", "2b", 0, 0, 0.5], ["Si", "4h", 0.3659, 0.8659, 0.5]], "relaxed_in": "r²SCAN", "starting_structure": "a calculated one from the Alexandria database"}, "values": {"filled_shells": {"Pd 4d": {"electrons_per_atom": 9.3, "centre_eV": -4.42, "lower_mark_eV": -6.2, "upper_mark_eV": -2.9}, "Si 3p": {"electrons_per_atom": 3.6, "centre_eV": -3.88, "lower_mark_eV": -7.5, "upper_mark_eV": -1.3}}, "states_at_the_fermi_level_per_eV_per_atom": 0.3, "mean_states_per_eV_per_atom_in_ranges_from_the_fermi_level": {"−1.5 to 0 eV": 0.19, "−0.3 to 0 eV": 0.24, "0 to 0.3 eV": 0.36, "0 to 1.5 eV": 0.36}, "shares_at_the_fermi_level_percent": {"Si 3p": 38, "Pd 4d": 13, "the rest": 49}, "states_at_the_fermi_level_per_eV_per_atom_of_its_element": {"Pd 4d": 0.19, "Si 3p": 0.28}}, "ground_state": {"method": "r²SCAN", "program": "our DFT code", "energy_above_hull_meV_per_atom": 43, "magnetic_order": "none"}, "notes_on_the_results": {"notes": ["Within 1.5 eV of the Fermi level the density of states, per eV and atom and averaged over about 0.1 eV, is highest (0.44) at +0.50 eV. Within 1.5 eV of the Fermi level it is lowest (0.12) at −0.75 eV.", "The rest of the states lies in shells that aren't named, such as most elements' outer s, or in no orbital, as between the atoms. At the Fermi level it is so large that the named shells are a poor description. Most metals' empty p shells aren't projected on, so their neighbours' counts and shares take in part of that weight.", "The remaining notes are on the crystal's structure and ground state.", "Another structure of this formula, one from OQMD in space group C2/m, lies 22 meV per atom below the crystal."]}, "run_times": {"this_property": ["Our DFT code, r²SCAN single point with density of states (10 atoms, 324 k-points, 1,936-point k-mesh for the density of states): 19 s on 16 vCPUs (Intel Xeon)."]}}